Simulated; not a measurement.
{"material": "amorphous SiO₂/largely crystalline HfO₂ with an oxide layer of 50% Sm and 50% Te", "family": "dipole layers between amorphous silica and largely crystalline hafnia", "design": {"dopant": "Sm", "codopant": "Te", "share": 50}, "added_cations_1e14_per_cm2": {"Sm": 3.63, "Te": 3.63}, "method": "Learned potentials made this structure. NEP89 quenched the two films, and PET-MAD relaxed them, and then, with every mass set to 25 u, melted the middle of the stack at 5000 K, held it at 3200 K for 4.5 ps, cooled it to 1400 K in 9 ps and then to 100 K, and relaxed it. r²SCAN in our DFT code at 500 eV (PAW, Γ point, dipole correction) then relaxed it for up to 12 steps, towards 0.12 eV/Å. Atoms tagged 0 stayed where the potentials put them, and those tagged 2 moved as one body. The undoped stacks' and crystalline oxides' values were calculated beforehand in our DFT code, with the same PAW files. A threshold shift is the vacuum step of a blank, which is the same stack with a layer of HfO₂, less this stack's. The learned potential is poor for open 4f shells, so it melted Y in place of Sm, and only the DFT relaxation tells the two apart. There Sm is trivalent, with its 4f electrons held in the core, so their levels are left out of the gap.", "check_against_measurements": "This method missed its check: for six elements, differences between mean shifts were 0.32 V off, where 0.25 was allowed and predicting no change gives 0.44. That supports a large change's direction, and not its size. The other quantities are unchecked. No measured shift was compared for Sm. No measured shift was compared for Te.", "limits": "There is no silicon channel, gate metal or fixed charge, and the layer was put at the interface by hand. The potentials have no explicit long-range electrostatics. PET-MAD's energies favour large dipoles more than r²SCAN's do, so it probably exaggerates differences between layers. The slab's free faces can set its gap. The melt's height is fixed by an assumed volume for each oxide, which the added thickness mostly repeats.", "note": "This is one small glass. Its step scatters from glass to glass by 0.6 to 1.2 V, depending on the layer, so only the mean of many is a prediction. A state's shares are as our DFT code divides it among the atoms, and another division would give other shares.", "caution": "Some of these results are doubtful; see the notes after them.", "zero_of_the_shifts": "The blank only adds HfO₂ to HfO₂, which should shift nothing, yet its vacuum step lies 0.26 ± 0.05 V from that of the stack with no layer, for an unknown cause. So the zero of these shifts is unsure by about that much, and those from the blank were mostly more negative than the measured ones.", "threshold_shift_of_all_cells_V": {"mean": -0.492, "standard_error": 0.078, "cells": 128, "mean_from_the_stack_with_no_layer": -0.228}, "r2SCAN": {"vacuum_step_hafnia_less_silica_eV": -0.598, "slab_gap_eV": 4.038, "highest_filled_state_shares": {"O": 0.79, "Si": 0.0, "Hf": 0.03, "Sm": 0.0, "Te": 0.17}, "lowest_empty_state_shares": {"O": 0.45, "Si": 0.04, "Hf": 0.0, "Sm": 0.02, "Te": 0.48}, "threshold_shift_V": -1.224, "largest_force_left_eV_per_angstrom": 0.106, "dopants": {"Sm": {"effective_coordination_number": 5.37, "oxygen_bond_angstrom": 2.333, "share_of_its_oxygens_on_Si": 0.44, "share_of_its_oxygens_on_Hf": 0.5}, "Te": {"effective_coordination_number": 3.0, "oxygen_bond_angstrom": 1.89, "share_of_its_oxygens_on_Si": 0.17, "share_of_its_oxygens_on_Hf": 0.58}}, "Si_O_Si_bridges": 43, "oxygens_on_one_Si": 10, "O_O_bonds": 0}, "structure_from_the_learned_potentials": {"cell_angstrom": [10.5, 10.5, 30.0], "elements": "O O Si O O O O O O Si Si Si Si O O Si O Si O O O Si Si O O Si O O Si O O O O Si O Si Si O O Si O O O O O O O O Si O O O Si O O O O Si Si Si Si O Si Si O O O O O Si O O Hf O O Hf O Hf Hf O O O Hf Hf O O Hf O Hf O Hf O O O Hf O Hf O O O O O Hf O O O O O O O O O O O O O O O O Hf O O Hf Hf O O O Hf O O Hf Hf O O O Hf O O Hf Hf O Hf Hf Hf O O O O Sm Te O O O O O Sm Te O O O O O Te Sm Sm Te", "tags": "1100100101001000111011101110101010011110011010010110010101100001001110102121212121212111222222121111122122221112111121111112112222112222122121221111111111111111111111", "positions_angstrom": [[0.657, 5.444, 13.15], [4.29, 8.327, 10.055], [0.344, 5.976, 6.358], [9.718, 9.804, 5.547], [2.963, 2.151, 8.978], [4.152, 6.838, 8.045], [7.251, 0.693, 5.431], [2.636, 3.572, 12.559], [0.529, 8.757, 7.665], [9.33, 8.553, 11.338], [0.458, 9.596, 9.037], [3.5, 6.407, 6.618], [5.647, 6.552, 12.686], [6.832, 5.11, 6.908], [0.654, 3.058, 8.09], [5.507, 4.121, 6.776], [7.085, 0.005, 9.867], [1.449, 9.55, 11.775], [7.948, 5.482, 9.341], [6.113, 8.684, 8.051], [0.901, 2.497, 10.57], [4.173, 3.163, 9.487], [7.989, 5.724, 10.938], [4.323, 5.068, 6.161], [2.852, 8.978, 12.329], [10.112, 0.877, 16.079], [6.467, 6.394, 14.035], [5.189, 3.599, 8.284], [1.342, 2.033, 9.082], [5.562, 2.706, 5.904], [8.811, 7.071, 11.242], [8.28, 10.356, 7.634], [8.207, 9.506, 11.994], [6.818, 10.139, 8.317], [4.544, 0.043, 5.515], [0.074, 1.809, 11.775], [5.162, 1.41, 11.919], [4.665, 0.009, 11.276], [9.631, 9.116, 9.838], [5.759, 1.071, 6.068], [3.595, 9.379, 7.665], [5.326, 8.139, 12.431], [9.193, 1.246, 11.154], [9.48, 6.137, 7.288], [3.488, 4.54, 10.054], [8.721, 3.647, 7.638], [3.735, 7.748, 5.656], [1.632, 9.425, 10.157], [0.486, 8.895, 6.031], [10.325, 2.888, 12.953], [8.808, 4.625, 11.816], [1.92, 6.02, 6.836], [4.563, 8.34, 8.469], [8.016, 0.056, 18.77], [1.916, 9.595, 5.586], [6.459, 5.902, 11.425], [0.292, 7.362, 5.462], [4.296, 8.986, 11.532], [7.806, 0.405, 11.269], [8.717, 0.44, 6.163], [3.476, 9.358, 6.037], [0.119, 4.393, 5.879], [10.071, 3.192, 6.874], [9.841, 4.477, 13.092], [9.642, 1.796, 6.161], [0.574, 0.648, 8.661], [4.97, 2.499, 10.72], [9.746, 2.166, 17.086], [6.779, 1.272, 12.147], [8.234, 5.179, 7.775], [0.21, 8.594, 12.21], [5.866, 0.78, 7.664], [6.572, 5.817, 23.042], [5.032, 5.264, 18.758], [4.824, 6.931, 22.751], [9.855, 6.459, 18.424], [6.571, 4.444, 24.514], [4.78, 4.204, 20.463], [1.325, 3.154, 24.142], [4.465, 7.86, 18.337], [3.074, 4.445, 24.513], [6.541, 0.318, 20.881], [8.324, 8.404, 24.138], [3.055, 1.477, 19.267], [1.326, 9.659, 22.556], [4.79, 2.808, 18.769], [8.136, 4.269, 20.382], [3.315, 0.421, 21.016], [3.072, 5.817, 23.04], [3.073, 9.694, 24.514], [10.074, 0.571, 23.038], [10.073, 4.447, 24.515], [3.074, 2.004, 24.569], [6.574, 7.254, 24.567], [3.996, 4.128, 17.281], [1.325, 4.408, 22.559], [1.033, 3.212, 17.145], [9.484, 7.204, 16.511], [0.895, 2.552, 19.253], [10.313, 10.306, 17.35], [3.03, 8.296, 20.595], [8.322, 4.409, 22.56], [8.324, 3.153, 24.142], [0.944, 1.532, 15.415], [10.074, 2.006, 24.566], [3.073, 7.253, 24.565], [4.824, 1.682, 22.752], [10.074, 7.256, 24.566], [10.111, 5.174, 20.473], [2.758, 2.159, 17.355], [4.759, 0.276, 18.937], [8.322, 9.658, 22.554], [8.85, 8.106, 19.177], [9.765, 0.225, 20.824], [2.128, 4.191, 15.702], [6.564, 1.286, 17.05], [8.323, 6.933, 22.751], [3.11, 5.528, 20.944], [6.535, 5.597, 20.885], [6.505, 1.569, 19.162], [2.271, 7.37, 16.196], [6.827, 3.963, 16.522], [9.981, 1.088, 18.997], [6.573, 0.568, 23.042], [1.522, 10.401, 19.232], [3.071, 2.99, 20.647], [10.073, 9.697, 24.508], [1.325, 8.404, 24.138], [4.823, 9.655, 22.557], [1.325, 1.685, 22.752], [8.104, 9.451, 20.477], [1.613, 4.377, 20.318], [4.824, 4.406, 22.557], [6.574, 2.004, 24.568], [6.574, 9.695, 24.513], [4.824, 8.401, 24.141], [8.511, 2.52, 19.445], [8.323, 1.684, 22.751], [3.073, 0.568, 23.043], [6.302, 6.8, 18.93], [1.323, 6.934, 22.75], [4.644, 9.463, 20.441], [10.072, 5.819, 23.043], [4.824, 3.153, 24.14], [1.07, 7.328, 18.976], [4.605, 2.91, 15.665], [4.456, 1.623, 13.317], [6.359, 8.285, 20.316], [8.403, 9.174, 16.953], [1.257, 8.764, 20.264], [8.003, 5.505, 18.742], [9.186, 4.829, 14.539], [0.005, 4.956, 17.252], [6.448, 3.048, 20.634], [2.352, 4.539, 18.419], [2.764, 2.418, 14.386], [2.651, 5.177, 11.692], [1.065, 0.571, 12.284], [4.568, 5.835, 16.267], [6.859, 7.514, 17.122], [4.174, 5.796, 12.715], [8.901, 0.171, 15.316], [4.108, 7.656, 16.461], [0.738, 5.998, 15.383], [7.576, 5.846, 15.741], [6.451, 2.397, 15.56]]}, "structure_after_r2SCAN": {"cell_angstrom": [10.5, 10.5, 30.0], "elements": "O O Si O O O O O O Si Si Si Si O O Si O Si O O O Si Si O O Si O O Si O O O O Si O Si Si O O Si O O O O O O O O Si O O O Si O O O O Si Si Si Si O Si Si O O O O O Si O O Hf O O Hf O Hf Hf O O O Hf Hf O O Hf O Hf O Hf O O O Hf O Hf O O O O O Hf O O O O O O O O O O O O O O O O Hf O O Hf Hf O O O Hf O O Hf Hf O O O Hf O O Hf Hf O Hf Hf Hf O O O O Sm Te O O O O O Sm Te O O O O O Te Sm Sm Te", "tags": "1100100101001000111011101110101010011110011010010110010101100001001110102121212121212111222222121111122122221112111121111112112222112222122121221111111111111111111111", "positions_angstrom": [[0.541, 5.391, 13.083], [4.271, 8.266, 10.046], [0.344, 5.976, 6.358], [9.718, 9.804, 5.547], [2.973, 2.127, 8.935], [4.152, 6.838, 8.045], [7.251, 0.693, 5.431], [2.652, 3.598, 12.518], [0.529, 8.757, 7.665], [9.336, 8.511, 11.336], [0.458, 9.596, 9.037], [3.5, 6.407, 6.618], [5.62, 6.546, 12.657], [6.832, 5.11, 6.908], [0.654, 3.058, 8.09], [5.507, 4.121, 6.776], [7.089, -0.026, 9.864], [1.476, 9.516, 11.758], [7.931, 5.514, 9.318], [6.113, 8.684, 8.051], [0.909, 2.459, 10.544], [4.155, 3.161, 9.466], [7.999, 5.695, 10.918], [4.323, 5.068, 6.161], [2.878, 8.96, 12.318], [9.628, 0.571, 15.872], [6.324, 6.337, 14.054], [5.189, 3.599, 8.284], [1.357, 2.022, 9.057], [5.562, 2.706, 5.904], [8.87, 7.004, 11.272], [8.28, 10.356, 7.634], [8.19, 9.444, 11.982], [6.818, 10.139, 8.317], [4.544, 0.043, 5.515], [0.071, 1.744, 11.716], [5.116, 1.36, 11.844], [4.656, -0.026, 11.142], [9.644, 9.081, 9.837], [5.759, 1.071, 6.068], [3.595, 9.379, 7.665], [5.37, 8.15, 12.396], [9.187, 1.172, 11.137], [9.48, 6.137, 7.288], [3.424, 4.519, 10.006], [8.721, 3.647, 7.638], [3.735, 7.748, 5.656], [1.643, 9.41, 10.141], [0.486, 8.895, 6.031], [10.369, 2.811, 12.903], [8.806, 4.496, 11.666], [1.92, 6.02, 6.836], [4.563, 8.34, 8.469], [7.552, -0.421, 18.596], [1.916, 9.595, 5.586], [6.487, 5.894, 11.435], [0.292, 7.362, 5.462], [4.314, 8.963, 11.499], [7.786, 0.35, 11.276], [8.717, 0.44, 6.163], [3.476, 9.358, 6.037], [0.119, 4.393, 5.879], [10.071, 3.192, 6.874], [9.779, 4.375, 12.989], [9.642, 1.796, 6.161], [0.574, 0.648, 8.661], [4.959, 2.492, 10.687], [9.256, 1.796, 16.943], [6.733, 1.222, 12.12], [8.234, 5.179, 7.775], [0.22, 8.597, 12.202], [5.866, 0.78, 7.664], [6.072, 5.324, 22.862], [4.596, 4.854, 18.607], [4.323, 6.438, 22.571], [9.356, 6.039, 18.34], [6.071, 3.951, 24.334], [4.284, 3.749, 20.278], [0.825, 2.661, 23.962], [4.14, 7.493, 18.305], [2.574, 3.952, 24.332], [6.033, -0.129, 20.685], [7.824, 7.911, 23.958], [2.578, 1.02, 19.074], [0.826, 9.166, 22.375], [4.305, 2.374, 18.588], [7.653, 3.774, 20.206], [2.814, -0.068, 20.816], [2.572, 5.324, 22.859], [2.573, 9.201, 24.334], [9.573, 0.078, 22.858], [9.573, 3.954, 24.334], [2.574, 1.511, 24.388], [6.074, 6.761, 24.386], [3.518, 3.767, 17.137], [0.825, 3.915, 22.378], [0.548, 2.837, 16.993], [9.067, 6.881, 16.47], [0.375, 2.132, 19.086], [9.809, 9.933, 17.088], [2.504, 7.835, 20.423], [7.822, 3.916, 22.379], [7.824, 2.66, 23.961], [0.454, 1.261, 15.246], [9.573, 1.513, 24.386], [2.572, 6.76, 24.384], [4.323, 1.189, 22.571], [9.573, 6.764, 24.386], [9.618, 4.722, 20.313], [2.25, 1.754, 17.195], [4.266, -0.171, 18.745], [7.822, 9.165, 22.374], [8.2, 7.514, 19.156], [9.27, -0.233, 20.643], [1.776, 3.874, 15.639], [6.069, 0.67, 16.841], [7.823, 6.44, 22.57], [2.622, 5.049, 20.77], [6.076, 5.12, 20.718], [6.005, 1.103, 18.979], [2.111, 7.228, 16.126], [6.587, 3.319, 16.35], [9.495, 0.636, 18.81], [6.073, 0.075, 22.861], [1.001, 9.942, 19.042], [2.586, 2.516, 20.46], [9.572, 9.204, 24.327], [0.824, 7.911, 23.958], [4.323, 9.162, 22.377], [0.825, 1.192, 22.571], [7.588, 9.005, 20.326], [1.118, 3.896, 20.169], [4.324, 3.913, 22.376], [6.074, 1.511, 24.387], [6.074, 9.202, 24.333], [4.324, 7.908, 23.96], [8.014, 2.037, 19.271], [7.823, 1.192, 22.57], [2.573, 0.075, 22.862], [5.923, 6.366, 18.89], [0.823, 6.441, 22.569], [4.136, 8.97, 20.231], [9.572, 5.326, 22.862], [4.324, 2.66, 23.96], [0.565, 6.944, 18.781], [4.212, 2.487, 15.623], [4.33, 1.5, 13.206], [5.859, 7.828, 20.302], [7.805, 8.863, 16.636], [0.752, 8.333, 20.102], [7.525, 4.971, 18.54], [9.023, 4.605, 14.384], [-0.469, 4.584, 17.111], [5.957, 2.584, 20.441], [1.872, 4.13, 18.286], [2.38, 2.14, 14.204], [2.606, 5.178, 11.638], [1.11, 0.554, 12.267], [4.187, 5.464, 16.129], [6.378, 7.046, 17.027], [4.123, 5.856, 12.581], [8.412, -0.045, 15.042], [3.954, 7.323, 16.39], [0.508, 5.853, 15.383], [7.323, 5.328, 15.738], [6.004, 1.848, 15.39]]}, "notes_on_the_results": {"known_limit": "Where our DFT code holds a lanthanide's 4f shell in the core, it uses pslibrary's PAW files with an added f projector. That projector was set by agreement with VASP, so a repeat in VASP isn't wholly independent. "}, "run_times": ["melt and quench of 2 cells with the learned potential PET-MAD, 64 runs (166 atoms): 2,149 to 7,914 s each on 4 vCPUs (AMD EPYC, Intel Xeon).", "r²SCAN relaxation in our DFT code, 128 runs (166 atoms): 129 to 959 s each on 16 vCPUs (AMD EPYC, Intel Xeon).", "HSE06 single point in our DFT code, 4 runs (166 atoms): 522 to 1,186 s each on 16 vCPUs (AMD EPYC, Intel Xeon)."]}